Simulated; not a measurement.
{"material": "AlN with Li on 8.33% of the cation sites and Ta on 8.33% of the cation sites, stress-free", "series": ["AlN with 4 Li on cation sites and 4 X on cation sites, in a cell of 48 formula units, stress-free: the element X changes", "AlN with n Li on cation sites and n Ta on cation sites, in a cell of 48 formula units, stress-free: the number n changes"], "method": "Plane-wave PAW DFT in our DFT code, with static nuclei, in a neutral periodic cell of 48 formula units, Al40Li4Ta4N48. Structures were searched with the learned potential PET-MAD, which also proposed the steps, and relaxed on r²SCAN+rVV10's forces at the k-point (¼, ¼, ¼). Values in r²SCAN, PBEsol and LDA are each relaxed again in that functional, on its own lattice, and HSE06's are single points on the r²SCAN+rVV10 structures. Energies, gaps and charges are taken on four k-points that include Γ, after a search for lower electronic states, which also tries spin in the main method, and in the others if the gap is narrow. A gap is between the last filled and the first empty level there, a defect's included. The smooth cutoff is centred at 570 eV, or 510 eV in HSE06. The cell's size and c/a are free, and it keeps its hexagonal or cubic shape. The cations are in one fixed quasi-random arrangement. Coordinations are Hoppe's effective ones, with their weighted bond lengths. The layered structure is the wurtzite's own cell, relaxed with each column's mean buckling held at zero, so it needn't be a minimum. Rock salt and zinc blende have a quasi-random arrangement of their own. Two cells' levels are lined up by the mean electrostatic potential at their N atoms. There is no vibrational, surface or interface energy.", "known_errors": ["The checks against measurements give mean differences, for r²SCAN+rVV10 unless another method is named. Our marks were set beforehand. A value's is in brackets, and changes between compositions or stresses have to be within 50% of their size, with 80% going the right way.", "The lattice constant a, against AlScN and GaScN films: 0.8% off on 13 values (mark 1%); the changes are 31% off; 9 of 9 go the right way. This met our marks.", "The ratio c/a, against AlScN, AlBN, GaScN and ZnMgO films: 0.9% off on 20 values (mark 1.5%); the changes are 33% off; 12 of 12 go the right way. This met our marks.", "The HSE06 gap, against AlScN, AlBN, AlYN and ZnMgO films: 12% off on 13 values (mark 10%); the changes are 39% off; 7 of 8 go the right way. This missed our marks.", "The dopant's share past which rock salt is lower than wurtzite, against where it first appears in films: 33% off on 4 values (mark 25%). This missed our marks. It's 49% against 35 to 40% in AlScN, 37% against 58% in ZnMgO, and 19% against 30% in AlCrN.", "Other dopants weren't checked, nor the effects of vacancies or strain.", "VASP's r²SCAN+rVV10 differs by 1% on 7 energies (of 339 meV per formula unit on average).", "In undoped crystals, on 33 energies (of 350 meV per formula unit on average), the differences from the RPA are 3% for r²SCAN+rVV10, 5% for r²SCAN, 9% for PBEsol, 6% for LDA and 4% for HSE06.", "A doped cell's stress-free phases are searched twice, the second time harder. So a lower form may remain.", "Another quasi-random arrangement of the dopants changed 36 energies between phases by 5% on average, and 27 meV per formula unit at most."], "energy_over_the_wurtzite_phase_meV_per_formula_unit": {"layered hexagonal (held flat)": {"r²SCAN+rVV10": 72.0, "r²SCAN": 81.9, "PBEsol": 45.1, "LDA": 38.3, "HSE06": 69.8, "methods_agree_on_the_sign": "yes"}, "rock salt": {"r²SCAN+rVV10": 98.9, "r²SCAN": 141.3, "PBEsol": 21.3, "LDA": 2.3, "HSE06": 93.6, "methods_agree_on_the_sign": "yes"}, "zinc blende": {"r²SCAN+rVV10": 12.7, "r²SCAN": 12.2, "PBEsol": 12.1, "LDA": 12.9, "HSE06": 17.4, "methods_agree_on_the_sign": "yes"}}, "lowest_of_these": {"r²SCAN+rVV10": "wurtzite", "r²SCAN": "wurtzite", "PBEsol": "wurtzite", "LDA": "wurtzite", "HSE06": "wurtzite"}, "changes": {"from": "AlN, stress-free", "the layered hexagonal (held flat) phase's energy over the wurtzite phase's, in meV per formula unit": {"r²SCAN+rVV10": -145.4, "r²SCAN": -145.5, "PBEsol": -139.6, "LDA": -142.9, "HSE06": -146.1, "methods_agree_on_the_sign": "yes"}, "the rock salt phase's energy over the wurtzite phase's, in meV per formula unit": {"r²SCAN+rVV10": -202.0, "r²SCAN": -200.9, "PBEsol": -187.4, "LDA": -191.7, "HSE06": -196.8, "methods_agree_on_the_sign": "yes"}, "the zinc blende phase's energy over the wurtzite phase's, in meV per formula unit": {"r²SCAN+rVV10": -35.2, "r²SCAN": -36.1, "PBEsol": -32.4, "LDA": -32.2, "HSE06": -34.9, "methods_agree_on_the_sign": "yes"}, "the wurtzite phase's gap, in eV": {"r²SCAN+rVV10": -3.78, "r²SCAN": -3.77, "PBEsol": -3.23, "LDA": -3.58, "HSE06": -3.76, "methods_agree_on_the_sign": "yes"}, "the wurtzite phase's last filled and first empty levels, in eV": {"HSE06": [1.41, -2.35]}}, "phases": {"wurtzite": {"search": "PET-MAD relaxed 51 starts, of which 51 kept this phase, and r²SCAN+rVV10 refined 2.", "r²SCAN+rVV10": {"a_A": 3.164, "c_A": 4.948, "c_over_a": 1.564, "mean_u": 0.3907, "least_and_most_buckling_of_a_column_A": [0.18, 0.63], "volume_per_cation_site_A3": 21.44, "by_element": {"Al": {"coordination": 3.9, "bond_A": 1.885, "bader_charge_e": 2.5}, "Li": {"coordination": 3.8, "bond_A": 2.038, "bader_charge_e": 0.88}, "Ta": {"coordination": 4.1, "bond_A": 1.955, "bader_charge_e": 2.53}, "N": {"coordination": 3.9, "bond_A": 1.903, "bader_charge_e": -2.37}}}, "r²SCAN": {"a_A": 3.167, "c_A": 4.961}, "PBEsol": {"a_A": 3.173, "c_A": 4.947}, "LDA": {"a_A": 3.149, "c_A": 4.901}, "gap_eV": {"r²SCAN+rVV10": 1.11, "r²SCAN": 1.13, "PBEsol": 0.88, "LDA": 0.84, "HSE06": 1.87}}, "layered hexagonal (held flat)": {"r²SCAN+rVV10": {"a_A": 3.322, "c_A": 4.215, "c_over_a": 1.269, "mean_u": 0.5, "least_and_most_buckling_of_a_column_A": [0.0, 0.0], "volume_per_cation_site_A3": 20.15, "by_element": {"Al": {"coordination": 4.4, "bond_A": 1.938, "bader_charge_e": 2.52}, "Li": {"coordination": 4.7, "bond_A": 2.077, "bader_charge_e": 0.87}, "Ta": {"coordination": 4.6, "bond_A": 1.985, "bader_charge_e": 2.57}, "N": {"coordination": 4.4, "bond_A": 1.953, "bader_charge_e": -2.39}}}, "r²SCAN": {"a_A": 3.326, "c_A": 4.223}, "PBEsol": {"a_A": 3.334, "c_A": 4.214}, "LDA": {"a_A": 3.309, "c_A": 4.174}, "gap_eV": {"r²SCAN+rVV10": 1.25, "r²SCAN": 1.27, "PBEsol": 0.98, "LDA": 0.93, "HSE06": 2.03}, "last_filled_and_first_empty_levels'_shifts_from_the_wurtzite_phase_eV": {"HSE06": [0.26, 0.42]}}, "rock salt": {"search": "PET-MAD relaxed 51 starts, of which 51 kept this phase, and r²SCAN+rVV10 refined 2.", "r²SCAN+rVV10": {"a_A": 4.089, "volume_per_cation_site_A3": 17.1, "by_element": {"Al": {"coordination": 5.8, "bond_A": 2.025, "bader_charge_e": 2.54}, "Ta": {"coordination": 5.7, "bond_A": 2.05, "bader_charge_e": 2.64}, "Li": {"coordination": 5.8, "bond_A": 2.127, "bader_charge_e": 0.88}, "N": {"coordination": 5.8, "bond_A": 2.036, "bader_charge_e": -2.41}}}, "r²SCAN": {"a_A": 4.095}, "PBEsol": {"a_A": 4.097}, "LDA": {"a_A": 4.063}, "gap_eV": {"r²SCAN+rVV10": 1.62, "r²SCAN": 1.65, "PBEsol": 1.22, "LDA": 1.16, "HSE06": 2.36}, "last_filled_and_first_empty_levels'_shifts_from_the_wurtzite_phase_eV": {"HSE06": [-0.31, 0.18]}}, "zinc blende": {"search": "PET-MAD relaxed 51 starts, of which 51 kept this phase, and r²SCAN+rVV10 refined 2.", "r²SCAN+rVV10": {"a_A": 4.417, "volume_per_cation_site_A3": 21.55, "by_element": {"Al": {"coordination": 3.9, "bond_A": 1.89, "bader_charge_e": 2.49}, "Ta": {"coordination": 3.9, "bond_A": 1.936, "bader_charge_e": 2.47}, "Li": {"coordination": 3.8, "bond_A": 2.039, "bader_charge_e": 0.87}, "N": {"coordination": 3.9, "bond_A": 1.904, "bader_charge_e": -2.35}}}, "r²SCAN": {"a_A": 4.424}, "PBEsol": {"a_A": 4.427}, "LDA": {"a_A": 4.391}, "gap_eV": {"r²SCAN+rVV10": 0.88, "r²SCAN": 0.91, "PBEsol": 0.6, "LDA": 0.56, "HSE06": 1.62}, "last_filled_and_first_empty_levels'_shifts_from_the_wurtzite_phase_eV": {"HSE06": [0.42, 0.17]}}}, "r²SCAN+rVV10_structure_of_the_wurtzite_phase": {"cell_A": [[9.491, 0.0, 0.0], [0.0, 10.959, 0.0], [0.0, 0.0, 9.895]], "fractional_positions": {"Al": "0.9984 0.9989 0.9988; 0.1676 0.2459 0.9974; 0.0054 0.1609 0.2530; 0.1638 0.4052 0.2519; 0.0019 0.9974 0.5046; 0.1669 0.2413 0.5060; 0.0005 0.1649 0.7516; 0.1655 0.4117 0.7511; 0.0044 0.5014 0.9920; 0.1617 0.7562 0.9876; 0.0010 0.6714 0.2597; 0.1659 0.9271 0.2572; 0.9974 0.5024 0.5114; 0.1623 0.7597 0.5114; 0.0014 0.6692 0.7510; 0.1691 0.9199 0.7501; 0.3356 0.0002 0.9946; 0.5020 0.2477 0.9954; 0.3334 0.1659 0.2525; 0.4976 0.4029 0.2448; 0.5002 0.2408 0.5082; 0.3374 0.1624 0.7495; 0.3333 0.4934 0.9938; 0.5005 0.7560 0.9803; 0.5016 0.9332 0.2568; 0.4968 0.7630 0.5135; 0.4981 0.9211 0.7527; 0.8316 0.2436 0.9911; 0.6621 0.1584 0.2509; 0.6658 0.9983 0.5027; 0.8329 0.2406 0.5071; 0.6625 0.1653 0.7546; 0.8341 0.4146 0.7549; 0.6618 0.4975 0.9780; 0.8369 0.7551 0.9911; 0.8335 0.9278 0.2535; 0.6683 0.4974 0.5165; 0.8390 0.7567 0.5099; 0.6687 0.6695 0.7503; 0.8333 0.9205 0.7561", "Li": "0.3330 0.0020 0.5041; 0.5021 0.4096 0.7527; 0.3334 0.6709 0.7461; 0.6668 0.0002 0.9986", "Ta": "0.3273 0.6695 0.2178; 0.3325 0.4968 0.4964; 0.8358 0.4132 0.2427; 0.6690 0.6725 0.2480", "N": "0.0000 0.0019 0.1922; 0.1629 0.2480 0.1902; 0.9989 0.1659 0.4429; 0.1534 0.4148 0.4419; 0.9991 0.0028 0.6942; 0.1649 0.2487 0.6955; 0.0005 0.1670 0.9436; 0.1667 0.4155 0.9443; 0.0065 0.5035 0.1927; 0.1546 0.7568 0.1925; 0.9982 0.6636 0.4469; 0.1533 0.9115 0.4394; 0.0001 0.4984 0.6994; 0.1564 0.7555 0.6970; 0.0004 0.6645 0.9453; 0.1651 0.9191 0.9462; 0.3316 0.0014 0.1928; 0.5022 0.2441 0.1916; 0.3323 0.1880 0.4358; 0.5124 0.4167 0.4392; 0.3316 0.9999 0.7061; 0.5003 0.2387 0.6915; 0.3327 0.1689 0.9454; 0.4969 0.4170 0.9638; 0.3288 0.4899 0.2060; 0.5033 0.7609 0.1916; 0.3333 0.6722 0.4328; 0.5115 0.9119 0.4399; 0.3205 0.4950 0.6803; 0.5117 0.7538 0.6967; 0.3310 0.6638 0.9937; 0.4902 0.9130 0.9413; 0.6695 0.9996 0.2038; 0.8357 0.2453 0.1927; 0.6694 0.1677 0.4422; 0.8343 0.4153 0.4396; 0.6703 0.0008 0.6937; 0.8357 0.2516 0.6951; 0.6674 0.1790 0.9405; 0.8367 0.4173 0.9543; 0.6614 0.4994 0.1913; 0.8399 0.7527 0.1937; 0.6705 0.6637 0.4422; 0.8355 0.9160 0.4448; 0.6819 0.5061 0.6995; 0.8350 0.7509 0.6972; 0.6685 0.6666 0.9513; 0.8462 0.9116 0.9418"}}, "run_times": ["one phase's search with PET-MAD, and its r²SCAN+rVV10 relaxations in our DFT code, 6 runs (96 atoms): 91 to 258 s each on 8 vCPUs (AMD EPYC 9755, Intel Xeon).", "one route's r²SCAN+rVV10 relaxations and elastic bands in our DFT code, with starts and steps from PET-MAD (96 atoms): 942 s on 8 vCPUs (Intel Xeon Platinum 8488C).", "r²SCAN+rVV10 single points in our DFT code, with a search for lower electronic states and Bader charges (96 atoms): 636 s on 8 vCPUs (AMD EPYC 9755).", "the phases, bands and saddle relaxed again in r²SCAN, in our DFT code, with steps from PET-MAD (96 atoms): 470 s on 8 vCPUs (AMD EPYC 9755).", "r²SCAN single points in our DFT code, with a search for lower electronic states (96 atoms): 279 s on 8 vCPUs (AMD EPYC 9755).", "the phases, bands and saddle relaxed again in PBEsol, in our DFT code, with steps from PET-MAD (96 atoms): 354 s on 8 vCPUs (AMD EPYC 9755).", "PBEsol single points in our DFT code, with a search for lower electronic states (96 atoms): 154 s on 8 vCPUs (AMD EPYC 9755).", "the phases, bands and saddle relaxed again in LDA, in our DFT code, with steps from PET-MAD (96 atoms): 558 s on 8 vCPUs (AMD EPYC 9755).", "LDA single points in our DFT code, with a search for lower electronic states (96 atoms): 153 s on 8 vCPUs (AMD EPYC 9755).", "HSE06 single points in our DFT code, with a search for lower electronic states (96 atoms): 105 s on one H100."]}